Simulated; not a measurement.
{"formula": "K2AgSbCl6", "space_group": "P-1", "property": "effective masses", "method": {"name": "r²SCAN+rVV10 without spin–orbit coupling or phonons, as the bare bands' conductivity masses, averaged over each edge's carriers at 300 K", "program": "The DFT code and BoltzTraP2 26.3.1", "known_error": "In our tests against HSE06 with spin–orbit coupling, r²SCAN's mean masses were 8% off for the electrons of 12 semiconductors and 13% off for the holes of nine, which were mostly too light."}, "notes": ["A carrier's mass is the harmonic mean over directions.", "The distance to the next band is the least at one k-point, among the states within 0.1 eV of the edge.", "Spin–orbit coupling on its heavy atoms can change the masses markedly.", "Coordinates of k are in the reciprocal axes of the conventional cell.", "The remaining notes are on the crystal's structure and ground state.", "r²SCAN+rVV10 puts Cu's and Ag's filled d levels too high, so such a compound's gap is typically 1 to 2 eV too narrow, and can close."], "structure": {"cell": {"a": 7.255, "b": 7.258, "c": 7.341, "alpha": 118.81, "beta": 119.73, "gamma": 90.51}, "sites": [["K", "2i", 0.2646, 0.7358, 0.4962], ["Ag", "1a", 0, 0, 0], ["Sb", "1e", 0.5, 0.5, 0], ["Cl", "2i", 0.1829, 0.6795, 0.996], ["Cl", "2i", 0.2854, 0.1538, 0.9359], ["Cl", "2i", 0.2889, 0.2931, 0.5038]], "relaxed_in": "r²SCAN+rVV10", "starting_structure": "a calculated one from the Alexandria database"}, "values": {"electron_mass_mₑ": 0.55, "electron_masses_by_direction_mₑ": {"at 16° from [101]": 0.44, "at 20° from the normal to the ac plane": 0.6, "at 15° from [10−1]": 0.65}, "electron_density_of_states_mass_mₑ": 0.91, "effective_density_of_conduction_states_at_300_K_per_cm3": 2.2e+19, "conduction_bottom_at": "zone-boundary point k = (0, 0.5, 0)", "distance_to_the_next_conduction_band_eV": 1.19, "hole_mass_mₑ": 0.52, "hole_masses_by_direction_mₑ": {"normal to the ab plane": 0.27, "along [1−10]": 0.86, "at 2° from [110]": 1.1}, "hole_density_of_states_mass_mₑ": 0.69, "effective_density_of_valence_states_at_300_K_per_cm3": 1.4e+19, "valence_top_at": "zone-boundary point k = (0, 0, 0.5)", "distance_to_the_next_valence_band_eV": 0.98}, "ground_state": {"method": "r²SCAN+rVV10", "program": "dft", "energy_above_hull_meV_per_atom": 27, "magnetic_order": "none"}, "notes_on_the_results": {"notes": ["The remaining notes are on the crystal's structure and ground state.", "Another structure of this formula, one from OQMD in space group P2_1/c, lies 16 meV per atom below the crystal."]}, "run_times": {"this_property": ["r²SCAN+rVV10 single point with band energies, 5 runs (10 atoms, 36 k-points): from 8 s to 14 s (both of those: bands at 320 k-points) on 16 vCPUs, summing to 57 s.", "BoltzTraP2, band interpolation and Boltzmann transport (10 atoms, 2 bands, 637 irreducible k-points): 9 s on 4 vCPUs (AMD EPYC).", "Together these used 16 vCPU-minutes."]}}